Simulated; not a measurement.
{"formula": "CaMgIn4S8", "space_group": "R3m", "property": "electric field gradients and quadrupole couplings", "method": {"name": "r²SCAN", "program": "dft", "known_error": "In our tests on 74 crystals, 83 quadrupole couplings of various elements lay typically 10% from the measured ones, and within 25% four times in five, though small ones can be far off."}, "notes": ["The gradients are for atoms at rest. Vzz is the tensor's principal value of largest size. A coupling is the size of eQVzz/h, for the isotope's tabulated quadrupole moment Q (Stone, IAEA, INDC(NDS)-0833, 2021). A site's number counts its element's sites in the structure's order.", "Spin–orbit coupling is left out, which can move the gradients at and beside In. In our tests it moved some heavy elements' by next to nothing, and Bi's in Bi₂Se₃ by over half."], "values": {"sites": {"Ca": {"Vzz_1e21_V_per_m2": 0.57, "asymmetry": 0.0, "isotope": "43Ca", "quadrupole_coupling_size_MHz": 0.562, "highest_NQR_line_MHz": 0.121}, "Mg": {"Vzz_1e21_V_per_m2": -0.14, "asymmetry": 0.0, "isotope": "25Mg", "quadrupole_coupling_size_MHz": 0.672, "highest_NQR_line_MHz": 0.202}, "In1": {"Vzz_1e21_V_per_m2": 3.2, "asymmetry": 0.0, "Vzz_axis": "along c (towards a neighbouring S)", "isotope": "115In", "quadrupole_coupling_size_MHz": 59.8, "highest_NQR_line_MHz": 9.97}, "In2": {"Vzz_1e21_V_per_m2": 2.67, "asymmetry": 0.26, "Vzz_axis": "at 84° to its shortest bond (to S)", "isotope": "115In", "quadrupole_coupling_size_MHz": 49.8, "highest_NQR_line_MHz": 8.26}, "S1": {"Vzz_1e21_V_per_m2": -4.95, "asymmetry": 0.0, "isotope": "33S", "quadrupole_coupling_size_MHz": 8.3, "highest_NQR_line_MHz": 4.15}, "S2": {"Vzz_1e21_V_per_m2": 7.74, "asymmetry": 0.0, "isotope": "33S", "quadrupole_coupling_size_MHz": 13.0, "highest_NQR_line_MHz": 6.5}, "S3": {"Vzz_1e21_V_per_m2": 9.55, "asymmetry": 0.62, "isotope": "33S", "quadrupole_coupling_size_MHz": 16.0, "highest_NQR_line_MHz": 8.5}, "S4": {"Vzz_1e21_V_per_m2": -6.72, "asymmetry": 0.72, "isotope": "33S", "quadrupole_coupling_size_MHz": 11.3, "highest_NQR_line_MHz": 6.11}}}, "structure": {"cell": {"a": 7.781, "c": 18.93}, "sites": [["Ca", "3a", 0, 0, 0], ["Mg", "3a", 0, 0, 0.3747], ["In", "3a", 0, 0, 0.7592], ["In", "9b", 0.1617, 0.8383, 0.2141], ["S", "3a", 0, 0, 0.1391], ["S", "3a", 0, 0, 0.623], ["S", "9b", 0.1537, 0.8463, 0.4651], ["S", "9b", 0.1844, 0.8156, 0.9586]], "relaxed_in": "r²SCAN", "starting_structure": "a calculated one from the Alexandria database"}, "ground_state": {"method": "r²SCAN", "program": "dft", "energy_above_hull_meV_per_atom": 55, "magnetic_order": "none"}, "notes_on_the_results": {"notes": ["By Löwdin's projections, In1's p orbital along the axis of Vzz holds 0.47 electrons, and the two across it 0.48 each on average; In2's p orbital along the axis of Vzz holds 0.50 electrons, and the two across it 0.52 each on average. These counts move charge from anions to cations, so they compare only between sites with like neighbours, and to about 0.03 electron. In our tests an imbalance of under 0.2 electron followed the gradient poorly.", "The remaining notes are on the crystal's structure and ground state.", "At its size, the gap in r²SCAN is typically 20 to 40% too narrow, by our tests, and can be under half the real one."]}, "run_times": {"this_property": ["r²SCAN single point with electric field gradients (14 atoms, 5×5×5 k-mesh): 15 s on 4 vCPUs (AMD EPYC).", "r²SCAN single point (14 atoms, 5×5×5 k-mesh): 19 s on 4 vCPUs (AMD EPYC).", "Together these used 2.3 vCPU-minutes."]}}